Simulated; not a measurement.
{"formula": "MgAl2Te2Se2", "space_group": "P1", "property": "relaxed structure and formation energy", "method": {"name": "r²SCAN+rVV10", "program": "dft", "known_error": "On compounds with a large volume per atom in our tests, it missed measured formation enthalpies by 0.06 eV per atom and volumes by 1.7% on average. Its competing phases and elements may have used one too. Put on one zero, their energies agreed within 0.13 meV per atom in nine of ten, but about one magnetic run in fifty ended in another state."}, "notes": ["A learned potential took the relaxation's first steps, and DFT finished it. No distortion of lower symmetry was looked for, except any that an order of spins or orbitals brings, so the crystal may be unstable against one.", "The values with spin–orbit coupling rest on a further run, with no atom moved. All the others leave it out.", "The hull is built from a list of measured and predicted phases of these elements, in the same method. Most of those were relaxed by a learned potential and then loosely by DFT, which in a few left the potential's cell as it was.", "A label such as Al1 counts that element's sites, in the structure's order.", "The formation energy is relative to hcp Mg, fcc Al, trigonal Te and trigonal Se.", "Our list of phases has no other structure of this formula, so none was compared.", "The gap in r²SCAN+rVV10 is typically 20 to 30% too narrow, by our tests."], "values": {"formation_energy_eV_per_atom": -0.905, "energy_above_hull_meV_per_atom": 15, "cohesive_energy_eV_per_atom": 3.72, "band_gap_eV": 2.67, "gap_is_direct": false, "least_direct_gap_eV": 2.78, "density_g_per_cm3": 4.07, "volume_Å3_per_atom": 28.66, "magnetic_order": "none", "formation_energy_with_spin_orbit_eV_per_atom": -0.899, "band_gap_with_spin_orbit_eV": 2.63, "least_direct_gap_with_spin_orbit_eV": 2.64, "dimensions_of_bonding": 3, "is_polar": true, "nearest_neighbours_Å": {"Al–Se": 2.41, "Mg–Se": 2.59, "Al–Te": 2.61}, "neighbours": {"Mg": "2 Se at 2.59 Å and 2 Te at 2.78 and 2.79 Å [MgSe₂Te₂ tetrahedron, angles 103 to 114°]", "Al1 and Al2": "2 Se at 2.41 Å and 2 Te at 2.61 to 2.62 Å [AlSe₂Te₂ tetrahedron, angles 101 to 118°]", "Te1 and Te2": "2 Al at 2.61 to 2.62 Å and 1 Mg at 2.78 to 2.79 Å", "Se1 and Se2": "2 Al at 2.41 Å and 1 Mg at 2.59 Å"}, "shortest_distances_of_other_pairs_Å": {"Mg–Al": 3.95, "Al–Al": 3.97}, "lowest_mixture_of_other_formulas": [{"formula": "MgAl2Se4", "space_group": "I-4", "share_of_atoms": 0.5, "formation_energy_eV_per_atom": -1.151, "structure_is_by_analogy": true}, {"formula": "MgAl2Te4", "space_group": "I-4", "share_of_atoms": 0.5, "formation_energy_eV_per_atom": -0.688, "structure_is_by_analogy": true}], "energy_above_that_mixture_meV_per_atom": 15}, "structure": {"cell": {"a": 5.94, "b": 6.008, "c": 6.936, "alpha": 114.33, "beta": 114.49, "gamma": 90.23}, "sites": [["Mg", "1a", 0, 0, 0], ["Al", "1a", 0.2729, 0.7729, 0.4965], ["Al", "1a", 0.4985, 0.5416, 0.9941], ["Te", "1a", 0.1174, 0.1567, 0.7205], ["Te", "1a", 0.8696, 0.4176, 0.2728], ["Se", "1a", 0.3982, 0.8901, 0.2565], ["Se", "1a", 0.6092, 0.6337, 0.7338]], "relaxed_in": "r²SCAN+rVV10", "before_relaxation": {"source": "a calculated one from the Open Quantum Materials Database", "space_group": "P1", "cell": {"a": 6.03, "b": 6.074, "c": 6.999, "alpha": 114.19, "beta": 114.65, "gamma": 90.16}, "sites": [["Mg", "1a", 0, 0, 0], ["Al", "1a", 0.2723, 0.7711, 0.4986], ["Al", "1a", 0.4995, 0.5416, 0.9977], ["Te", "1a", 0.1192, 0.1565, 0.7212], ["Te", "1a", 0.8709, 0.4162, 0.2762], ["Se", "1a", 0.3966, 0.8883, 0.2581], ["Se", "1a", 0.6101, 0.634, 0.7373]]}}, "notes_on_the_results": {"notes": ["Through its 2 Te and 2 Se, Mg shares corners with 8 Al. Through its 2 Te and 2 Se, each Al shares corners with 4 Mg and 4 Al (Al–Se/Te–Al 108 to 111°).", "No moments survive from a start with parallel spins.", "The band gap is indirect, from a point near k = (−0.05, 0.33, 0.17) to a point near k = (0, 0, 0.06). The least direct gap lies at Γ. Here k is in the reciprocal axes of the conventional cell."]}, "run_times": {"relaxation_and_ground_state": ["The learned potential PET-MAD, first guess at the structure, which DFT may not use (7 atoms): 13 s on 4 vCPUs (AMD EPYC).", "r²SCAN+rVV10 single point, 2 runs (7 atoms): 10 s (36 k-points) and 21 s (60 k-points, spin-polarised) on 4 vCPUs (AMD EPYC).", "r²SCAN+rVV10 single point (7 atoms, 216 k-points): 13 s on 16 vCPUs (AMD EPYC).", "r²SCAN+rVV10 relaxation (7 atoms, 60 k-points, 5 steps): 11 s on 16 vCPUs (AMD EPYC).", "r²SCAN+rVV10 single point with band energies (7 atoms, 4×4×4 k-mesh, bands at 197 k-points): 18 s on 16 vCPUs (AMD EPYC).", "r²SCAN+rVV10 single point with band energies, 2 runs (7 atoms, 4×4×4 k-mesh): 20 s (bands at 15 k-points) and 21 s (bands at 51 k-points) on 4 vCPUs (AMD EPYC).", "r²SCAN+rVV10+SOC single point with band energies (7 atoms, 36 k-points, bands at 14 k-points): 9 s on 16 vCPUs (AMD EPYC).", "Together these used 19 vCPU-minutes."]}}